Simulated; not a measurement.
{"title": "InCl₃ leaving (*Cl)₂(*OH)₃InCl, on bare amorphous InGaZnO₄ (after 3 HCl)", "sort": "desorption of a product", "process": "chemical etching, by neutral molecules or atoms in a vacuum, with no ions, light or solvent", "equation": "(*Cl)₂(*OH)₃InCl → the surface without it + InCl₃(g)", "notation": "A star marks an atom that is bound to the rest of the solid, a dot a dangling bond, and (g) one molecule or atom in the gas.", "surface": "bare amorphous InGaZnO₄. The surface had already been through *In + *O + HCl(g) → *In–Cl + *O–H. Then came *InCl + *O + HCl(g) → *InCl–Cl + *O–H. Then came *InCl₂ + *O + HCl(g) → *InCl₂–Cl + *O–H. Each earlier step gave the lowest such product that a search found, whatever its barrier.", "series": [{"series": "A surface atom desorbs with its end groups (the earlier steps: 3 × HCl on one cation; what leaves with it: Cl₃)", "what_changes": "the surface and its site", "here": "bare amorphous InGaZnO₄; In"}, {"series": "A surface atom desorbs with its end groups (the surface: bare amorphous InGaZnO₄; the earlier steps: 3 × HX on one In; what leaves with it: X₃; the atom: In)", "what_changes": "the halogen X", "here": "Cl"}], "method": {"slab": "The slab was cut from a glass that the learned potential PET-MAD-S 1.6 quenched from the melt, and that r²SCAN+rVV10 relaxed to zero stress. Its lower part is held, and carries three split water molecules. That potential placed the water, and annealed the slab, and r²SCAN+rVV10 then chose among several forms. For this record DFT relaxed all but the 49 held atoms of the slab's 99 (Ga₁₂In₁₂Zn₁₂H₉O₅₁Cl₃), in a periodic cell of 10.83 by 10.76 Å at 88° (1.16 nm²) that is 27.5 Å high.", "dft": "Plane-wave PAW DFT, with a cutoff of 540 eV (around which the plane waves fade out), the Γ point alone, Gaussian smearing of 0.01 eV and a dipole correction. Each gas is one molecule in a box, at the same cutoff. Structures were converged on r²SCAN+rVV10's own forces, to 0.03 eV/Å unless a doubt says otherwise, by our optimiser, in which a learned potential only chooses the next point. Each energy is then a single point with a search for lower electronic states, magnetic ones included. The values in HSE06-D3(BJ), rev-vdW-DF2, RPBE and ωB97M-V are such single points on r²SCAN+rVV10's structures, and not those methods' own minima or saddles. RPBE has no dispersion term, so can put a state that dispersion binds, as it does a large adsorbed molecule, far too high. The values on a finer k-mesh are single points on the same structures.", "search": "Paths were searched with the potential PET-MAD (PET-MAD-S 1.6, learned from r²SCAN without spin), with D3(BJ) added. From 1 choice of reacting atoms it relaxed 311 poses with the bonds half made, tried to climb from 36 of them to saddles, and drove the bonds from 30 other starts, and found 20 paths, repeats included. 2 of the lowest paths were then tried in DFT. A path, or another reaction altogether, may exist. Beside those counts, a second search from 30 new starts, with another learned potential, offered DFT two further paths. The lowest product was also sought by a second search, from new starts.", "zero_point_terms": "They are harmonic, from the vibrations of 20 atoms at and around the reacting bonds, with all the others held.", "warnings": "The optimiser's points go through the program's interface for dynamics, which can warn of a trajectory's energy whenever the search jumps to an unrelated structure. A real change of electronic state at a given structure shows against its single point, and is then listed as a doubt."}, "known_errors": ["This sort of step hasn't been checked against measurements. Where 17 saddles from the same search were set against experiments, mostly for small molecules on silicon and metals, r²SCAN+rVV10's energy from the gas was off by 0.38 eV on average (70% of their mean size), and too low in 16.", "In a random 44 steps with a whole barrier, a harder search from another seed moved that by a mean 0.04 eV (3%), and lowered no highest saddle by over 0.05 eV, but in two it found only a barrier 0.3 or 0.5 eV (5 or 48%) higher. Of eight with a partial or stray path, it lowered one by 1.05 eV (75% of those barriers' mean). Of 11 with no barrier, it gave a saddle in one. ", "Energies are electronic ones, extrapolated to no smearing, with no zero-point, thermal or entropy terms and no spin–orbit coupling. They hold for this slab and coverage, and the slab's size wasn't varied for this case.", "A surface that earlier steps prepared may not be in its lowest form. "], "doubts": ["This is one patch of 1.2 nm² of one glass, whose sites differ from each other and from other patches'."], "reacting_bonds": {"mechanism_searched": "The reacting In atom and its Cl₃ are drawn away from every atom that holds them. They may rest on others before they desorb.", "where_the_product's_search_began": "directly", "bonds_to_break": ["In63–O68", "In63–O76", "In63–O82", "Cl94–Zn62", "Cl98–Zn75"]}, "outcome": "No path for this step was found, so the barrier is unknown. The search ended thus: “The search hadn't ended after 540 DFT calculations.” The product is the lowest that a separate search with the potential found, relaxed by DFT.", "values": [{"quantity": "barrier", "definition": "No path was found.", "eV": null}, {"quantity": "reaction energy", "definition": "The energy of the products apart less that of the surface before the step. It's negative where the step releases energy. The surface after is the lowest of 4 relaxed forms.", "eV": {"r²SCAN+rVV10": 2.4, "HSE06-D3(BJ)": 2.22, "rev-vdW-DF2": 1.79, "RPBE": 0.45, "ωB97M-V": 2.36, "r²SCAN+rVV10 on a finer k-mesh": 2.41}, "agreement": "The slab's 4 methods with dispersion agree on the sign, and span 0.61 eV, or 25% of r²SCAN+rVV10's value. RPBE, without dispersion, has the same sign as r²SCAN+rVV10.", "zero_point_term_to_add_eV": {"r²SCAN+rVV10": -0.04}}], "states": {"about": "All of these are r²SCAN+rVV10's, unless a key names another method. An atom's number is its place in the cell, and a bonded neighbour is any atom within about 1.3 times the sum of the covalent radii, which at a saddle can be a mere contact. Energies count from the surface before the step, with any arriving gas far away. Stiff vibrations are the harmonic ones above 1300 cm⁻¹, of the atoms around the reacting bonds alone. A slab's gap and edges are those of the whole thin slab at its k-points, surface states and underside included, so they aren't the material's own. Where a molecule has no bound empty level, its LUMO is a state of its box. The dipole is the whole cell's, and is positive where its positive end is on top.", "in_order": [{"state": "the surface before the step", "is": "a minimum", "energy_eV": 0.0, "lengths_Å": {"In63–O68": 2.22, "In63–O76": 2.28, "In63–O82": 2.2, "Cl94–Zn62": 2.32, "Cl98–Zn75": 2.5}, "stiff_vibrations_per_cm": [3240, 3657, 3772], "bonded_neighbours_Å": {"Zn62": "O74 1.91, O71 1.99, O80 2.04, Cl94 2.32", "In63": "O82 2.20, O68 2.22, O76 2.28, Cl96 2.34, Cl98 2.49, Cl94 2.78", "O68": "H99 0.97, Zn75 2.08, In63 2.22, In64 2.26", "Zn75": "O61 1.95, O49 1.95, O68 2.08, Cl98 2.50", "O76": "H97 0.99, Ga65 1.86, In63 2.28", "O82": "H95 0.97, Ga84 1.85, In63 2.20", "Cl94": "Zn62 2.32, In63 2.78", "Cl98": "In63 2.49, Zn75 2.50"}, "bader_charges_e": {"Zn62": 1.3, "In63": 1.87, "O68": -1.24, "Zn75": 1.31, "O76": -1.28, "O82": -1.26, "Cl94": -0.64, "Cl98": -0.63}, "gap_eV": {"r²SCAN+rVV10": 1.89, "HSE06-D3(BJ)": 3.02}, "band_edges_from_the_vacuum_eV": {"r²SCAN+rVV10": {"highest_filled": -7.63, "lowest_empty": -5.73}, "HSE06-D3(BJ)": {"highest_filled": -8.47, "lowest_empty": -5.45}}, "dipole_e_Å": -1.51, "angles_deg": {"In63–O76–Ga65": 139}}, {"state": "the surface after the step", "is": "a minimum", "stiff_vibrations_per_cm": [3442, 3476, 3845], "bonded_neighbours_Å": {"Zn62": "O74 1.88, O71 1.91, O80 1.93", "O68": "H99 0.98, Zn75 1.88, In64 2.14", "Zn75": "O68 1.88, O61 1.88, O49 1.96, O80 2.16", "O76": "H97 0.96, Ga65 1.80", "O82": "H95 0.98, Ga84 1.79"}, "bader_charges_e": {"Zn62": 1.28, "O68": -1.28, "Zn75": 1.31, "O76": -1.23, "O82": -1.25}, "gap_eV": {"r²SCAN+rVV10": 1.94, "HSE06-D3(BJ)": 3.09}, "band_edges_from_the_vacuum_eV": {"r²SCAN+rVV10": {"highest_filled": -6.83, "lowest_empty": -4.89}, "HSE06-D3(BJ)": {"highest_filled": -7.68, "lowest_empty": -4.59}}, "dipole_e_Å": -0.96, "other_bonds_since_the_reactants": "O72–Zn73 formed"}, {"state": "the leaving gas", "is": "a molecule of InCl₃", "bonded_neighbours_Å": {"In63": "Cl94 2.30, Cl96 2.30, Cl98 2.30", "Cl94": "In63 2.30", "Cl98": "In63 2.30"}, "bader_charges_e": {"In63": 1.62, "Cl94": -0.54, "Cl98": -0.54}, "homo_lumo_gap_eV": {"r²SCAN+rVV10": 4.79, "HSE06-D3(BJ)": 5.73}}]}, "structures": {"about": "Positions in Å of the reacting groups and the atoms that hold them, with the vacuum along +z. The minima and saddles are r²SCAN+rVV10's. The slab is periodic in its plane, so two bonded atoms may be printed a cell apart.", "the surface before the step": "O49 13.12 -0.39 13.26; O61 12.96 -2.31 15.54; Zn62 9.15 0.09 15.84; In63 12.65 2.00 17.28; In64 10.50 1.98 13.58; Ga65 15.36 3.24 14.78; O68 12.04 1.56 15.19; O71 7.26 -0.18 15.29; O74 9.23 1.91 15.26; Zn75 12.55 -0.46 15.12; O76 14.05 3.37 16.09; O80 10.37 -1.19 14.84; O82 11.27 3.71 17.25; Ga84 10.77 4.98 16.00; Cl94 10.67 0.08 17.60; H95 11.07 3.91 18.18; Cl96 12.95 2.41 19.56; H97 13.42 4.06 15.76; Cl98 14.31 0.21 16.77; H99 12.78 2.08 14.83", "the surface after the step": "O49 13.14 -0.38 13.24; O61 13.03 -2.08 15.68; Zn62 8.97 -0.03 15.39; In64 10.57 1.97 13.61; Ga65 15.41 3.31 14.80; O68 12.00 1.39 15.09; O71 7.08 -0.21 15.25; O74 9.23 1.82 15.31; Zn75 12.33 -0.46 15.03; O76 14.49 3.64 16.32; O80 10.34 -1.29 14.85; O82 11.65 3.61 16.62; Ga84 10.85 5.09 16.00; H95 12.62 3.73 16.55; H97 14.88 3.25 17.10; H99 11.82 1.96 15.86"}, "run_times": ["search for the lowest product with the learned potential PET-MAD and D3(BJ), 4 runs (95 to 99 atoms): 243 to 397 s each on 16 vCPUs (AMD EPYC).", "r²SCAN+rVV10 relaxation, with the learned potential PET-MAD choosing the steps, 14 runs (93 to 99 atoms): 27 to 172 s each on 16 vCPUs (AMD EPYC, Intel Xeon, Intel Xeon 6975P-C, Intel Xeon Platinum 8488C).", "r²SCAN+rVV10 single point, with a search for lower electronic states, 17 runs (93 to 99 atoms): 44 to 215 s each on 16 vCPUs (AMD EPYC, AMD EPYC 9755, Intel Xeon, Intel Xeon 6975P-C).", "r²SCAN+rVV10 relaxation of a molecule in the DFT code, with the learned potential PET-MAD choosing the steps, 3 runs (2 to 4 atoms): 11 to 36 s each on 8 vCPUs (AMD EPYC, Intel Xeon).", "r²SCAN+rVV10 single point of a molecule in the DFT code, with a search for lower electronic states, 4 runs (2 to 4 atoms): 15 to 85 s each on 8 vCPUs (AMD EPYC, AMD EPYC 9755, Intel Xeon).", "relaxations with the learned potential PET-MAD and D3(BJ) (99 atoms): 216 s on 8 vCPUs (Intel Xeon).", "search for the step's paths with the learned potential PET-MAD and D3(BJ), 2 runs (99 atoms): 2,512 to 3,388 s each on 16 vCPUs (AMD EPYC).", "starts for a second search with the learned potential PET-MAD and D3(BJ), 2 runs (99 atoms): 150 to 165 s each on 8 vCPUs (AMD EPYC, Intel Xeon).", "searches for saddles and their ends with a learned potential, and not DFT, 2 runs (99 atoms): 41 to 104 s each on one shared H100.", "single points on a second search's paths with the learned potential PET-MAD and D3(BJ), 2 runs (99 atoms): 110 to 123 s each on 4 vCPUs (AMD EPYC, Intel Xeon).", "r²SCAN+rVV10 search for saddles and their ends in the DFT code, with the learned potential PET-MAD choosing the steps, 2 runs (99 atoms): 6,187 to 13,473 s each on 16 vCPUs (AMD EPYC, AMD EPYC 9755).", "first guesses at the step's saddles with the learned potential PET-MAD and D3(BJ) (99 atoms): 236 s on 16 vCPUs (AMD EPYC).", "relaxations with a learned potential, and not DFT (95 atoms): 12 s on one shared H100.", "checks of the proposed structures with the learned potential PET-MAD and D3(BJ) (99 atoms): 47 s on 8 vCPUs (AMD EPYC).", "rev-vdW-DF2 single point of a molecule in the DFT code, with a search for lower electronic states (4 atoms): 27 s on 8 vCPUs (AMD EPYC 9755).", "RPBE single point of a molecule in the DFT code, with a search for lower electronic states (4 atoms): 15 s on 8 vCPUs (AMD EPYC 9755).", "HSE06-D3(BJ) single point of a molecule in the DFT code, with a search for lower electronic states (4 atoms): 51 s on 8 vCPUs (AMD EPYC 9755).", "ωB97M-V single point of a molecule in the DFT code, with a search for lower electronic states (4 atoms): 80 s on 8 vCPUs (AMD EPYC 9755).", "rev-vdW-DF2 single point, with a search for lower electronic states, 2 runs (95 to 99 atoms): 40 to 73 s each on 16 vCPUs (AMD EPYC, AMD EPYC 9755).", "RPBE single point, with a search for lower electronic states, 2 runs (95 to 99 atoms): 52 to 55 s each on 16 vCPUs (AMD EPYC 9755).", "HSE06-D3(BJ) single point, with a search for lower electronic states, 2 runs (95 to 99 atoms): 182 to 298 s each on 16 vCPUs (AMD EPYC, Intel Xeon).", "ωB97M-V single point, with a search for lower electronic states, 2 runs (95 to 99 atoms): 486 to 711 s each on 16 vCPUs (AMD EPYC).", "r²SCAN+rVV10 force constants by finite differences in the DFT code, 2 runs (95 to 99 atoms): 1,172 to 1,478 s each on 16 vCPUs (AMD EPYC, AMD EPYC 9755).", "r²SCAN+rVV10 force constants by finite differences in the DFT code (4 atoms): 228 s on 8 vCPUs (AMD EPYC 9755)."]}